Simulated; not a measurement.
{"formula": "CsAuI2Cl2", "space_group": "P2_1/c", "property": "relaxed structure and formation energy", "method": {"name": "r²SCAN+rVV10", "program": "dft"}, "notes": ["The values with spin–orbit coupling rest on a further run, with no atom moved. All the others leave it out.", "The hull is built from a list of measured and predicted phases of these elements, in the same method. Most of those were relaxed by a learned potential and then loosely by DFT, which in a few left the potential's cell as it was.", "In our tests the cohesive energies of 22 transition metals missed by 0.4 eV per atom on average, and a compound carries its elements' errors in proportion.", "The formation energy is relative to bcc Cs, fcc Au, solid I₂ and Cl₂ molecules.", "Our list of phases has no other structure of this formula, so none was compared.", "In our tests on compounds of Rh, Ir, Pd, Pt or Au with oxygen or a halogen, the gap in r²SCAN+rVV10 was typically 30 to 50% narrower than HSE06's, which may itself be too wide."], "values": {"formation_energy_eV_per_atom": -0.882, "energy_above_hull_meV_per_atom": 79, "cohesive_energy_eV_per_atom": 2.57, "band_gap_eV": 1.31, "gap_is_direct": false, "least_direct_gap_eV": 1.44, "density_g_per_cm3": 4.46, "volume_Å3_per_atom": 40.66, "magnetic_order": "none", "formation_energy_with_spin_orbit_eV_per_atom": -0.884, "band_gap_with_spin_orbit_eV": 1.22, "least_direct_gap_with_spin_orbit_eV": 1.29, "dimensions_of_bonding": 3, "is_polar": false, "nearest_neighbours_Å": {"Au–Cl": 2.31, "Au–I": 2.64, "Cs–Cl": 3.54}, "neighbours": {"Cs": "4 Cl (2 at 3.54 and 2 at 4.31 Å), 6 I (2 at 3.88, 2 at 3.89 and 2 at 3.90 Å) and 2 Au at 4.33 Å [2 more Cl at 5.16 Å]", "Au": "2 Cl at 2.31 Å (180° apart) and 2 I at 2.64 Å [AuCl₂I₂ square]", "I": "1 Au at 2.64 Å and 3 Cs (1 at 3.88, 1 at 3.89 and 1 at 3.90 Å)", "Cl": "1 Au at 2.31 Å and 2 Cs at 3.54 and 4.31 Å"}, "lowest_mixture_of_other_formulas": [{"formula": "CsAuCl3", "space_group": "I4/mmm", "share_of_atoms": 0.556, "formation_energy_eV_per_atom": -1.32, "structure_is_from": "the Materials Project"}, {"formula": "CsAuI3", "space_group": "I4/mmm", "share_of_atoms": 0.278, "formation_energy_eV_per_atom": -0.82, "structure_is_from": "the Materials Project"}, {"formula": "I2", "share_of_atoms": 0.167}], "energy_above_that_mixture_meV_per_atom": 79}, "structure": {"cell": {"a": 8.336, "b": 6.884, "c": 10.825, "beta": 128.24}, "sites": [["Cs", "2a", 0, 0, 0], ["Au", "2d", 0.5, 0, 0.5], ["I", "4e", 0.1252, -0.0012, 0.4108], ["Cl", "4e", 0.4208, 0.7519, 0.8293]], "relaxed_in": "r²SCAN+rVV10", "before_relaxation": {"source": "a calculated one, made by putting other elements into a structure from the Materials Project or the Crystallography Open Database and relaxing it with the learned potential PET-OMat", "space_group": "P2_1/c", "cell": {"a": 8.523, "b": 7.286, "c": 11.456, "beta": 127.25}, "sites": [["Cs", "2a", 0, 0, 0], ["Au", "2d", 0.5, 0, 0.5], ["I", "4e", 0.1333, 0.0008, 0.4182], ["Cl", "4e", 0.411, 0.7178, 0.8221]]}}, "notes_on_the_results": {"notes": ["DFT reaches this structure both by itself and after a learned potential has taken the relaxation's first steps. No distortion of lower symmetry was looked for, except any that an order of spins or orbitals brings, so the crystal may be unstable against one.", "No moments survive from a start with parallel spins.", "The band gap is indirect, from a point near k = (0.41, 0.44, 0.05) to a point near k = (0.14, 0, −0.5). The least direct gap lies at a point near k = (0, 0.27, 0). Here k is in the reciprocal axes of the conventional cell."], "on_the_method": {"known_error": "On compounds with a large volume per atom in our tests, it missed measured formation enthalpies by 0.06 eV per atom and volumes by 1.7% on average. Its competing phases and elements may have used any of our builds. Put on one zero, their energies agreed within 0.13 meV per atom in nine of ten, but about one magnetic run in fifty ended in another state."}}, "run_times": {"relaxation_and_ground_state": ["The learned potential PET-MAD, first guess at the structure, which DFT may not use (12 atoms): 18 s on 4 vCPUs (AMD EPYC).", "r²SCAN+rVV10 single point, 3 runs (12 atoms): from 15 s (18 k-points) to 32 s (16 k-points, spin-polarised) on 4 vCPUs (Intel Xeon), summing to 75 s.", "r²SCAN+rVV10 relaxation, 4 runs (12 atoms): from 9 s (18 k-points, 2 steps) to 19 s (24 k-points, 9 steps) on 16 vCPUs, summing to 51 s.", "r²SCAN+rVV10 single point with band energies, 3 runs (12 atoms, 24 k-points): from 11 s (bands at 27 k-points) to 23 s (bands at 76 k-points) on 16 vCPUs (Intel Xeon), summing to 50 s.", "r²SCAN+rVV10+SOC single point with band energies (12 atoms, 18 k-points, bands at 16 k-points): 18 s on 16 vCPUs (Intel Xeon).", "Together these used 38 vCPU-minutes."]}}